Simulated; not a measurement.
{"formula": "SiP2", "space_group": "Pbam", "property": "Seebeck coefficient against doping and temperature", "of": {"carriers": "holes"}, "method": {"name": "Boltzmann equation at a constant relaxation time, on HSE06's bands with spin–orbit coupling, as our own script fitted them to its levels and r²SCAN's", "program": "The DFT code and BoltzTraP2 26.3.1", "known_error": "In our only tests with gaps over 1 eV in r²SCAN, on three oxides and TiCoSb, whose gaps reach 2.2 eV, it fell short of all 14 measured coefficients, typically by a third. Our checks add no k-points between the lines that a note describes, so a value can occasionally be off by several times what they show, above all where many bands cross near an edge, as in a supercell."}, "notes": ["Each mass is that of one parabolic band with as many holes and the same conductivity or Seebeck coefficient.", "The values without an axis are for grains of all orientations side by side.", "While one sign of carrier conducts, the coefficient depends on how the relaxation time changes with energy, and not on its length. The second set of values has scattering in proportion to the density of states, which in doped crystals missed measurements by more, nearly always falling short, and sometimes had the wrong sign.", "The highest power factor is sought among the dopings of 10¹⁷ to 10²¹ per cm³ that give the coefficient the carriers' own sign, and leave the Fermi level within 0.5 eV of the gap.", "Doping only moves the Fermi level in the static crystal's bands, which is crude at 10²¹ per cm³. Phonon drag and polarons are left out, and whether the crystal can be so doped or so heated isn't calculated.", "The remaining notes are on the crystal's structure and ground state.", "The gap in r²SCAN+rVV10 is typically 20 to 30% too narrow, by our tests."], "structure": {"cell": {"a": 9.917, "b": 14.535, "c": 3.439}, "sites": [["Si", "4g", 0.093, 0.1505, 0], ["Si", "4h", 0.1895, 0.7661, 0.5], ["P", "4g", 0.1709, 0.2959, 0], ["P", "4g", 0.2277, 0.5529, 0], ["P", "4h", 0.0422, 0.8849, 0.5], ["P", "4h", 0.1109, 0.6145, 0.5]], "relaxed_in": "r²SCAN+rVV10", "starting_structure": "a calculated one from the Materials Project"}, "values": {"net_doping_per_cm3": [1e+18, 1e+19, 1e+20, 1e+21], "seebeck_coefficient_microvolt_per_K": {"300 K": [551, 355, 171, 45], "600 K": [643, 445, 252, 88], "900 K": [694, 496, 300, 122]}, "seebeck_coefficient_with_scattering_by_density_of_states_microvolt_per_K": {"300 K": [477, 284, 118, 30], "600 K": [589, 392, 205, 59], "900 K": [646, 449, 255, 85]}, "seebeck_coefficient_by_axis_microvolt_per_K": {"a": {"300 K": [524, 327, 140, 44], "600 K": [612, 414, 222, 88], "900 K": [671, 473, 279, 119]}, "b": {"300 K": [564, 368, 184, null], "600 K": [646, 448, 253, null], "900 K": [688, 489, 292, null]}, "c": {"300 K": [588, 390, 202, 54], "600 K": [673, 475, 279, 100], "900 K": [717, 519, 322, 133]}}, "conductivity_over_relaxation_time_1e18_per_ohm_m_s": {"300 K": [0.031, 0.3, 2.8, 19], "600 K": [0.024, 0.24, 2.3, 19], "900 K": [0.021, 0.21, 2.1, 18]}, "conductivity_over_relaxation_time_by_axis_1e18_per_ohm_m_s": {"a": {"300 K": [0.044, 0.43, 3.5, 14], "600 K": [0.027, 0.27, 2.4, 15], "900 K": [0.021, 0.2, 1.9, 15]}, "b": {"300 K": [0.024, 0.24, 2.3, null], "600 K": [0.021, 0.21, 2.0, null], "900 K": [0.018, 0.18, 1.8, null]}, "c": {"300 K": [0.024, 0.24, 2.5, 26], "600 K": [0.025, 0.25, 2.5, 25], "900 K": [0.025, 0.25, 2.5, 24]}}, "undoped_seebeck_coefficient_microvolt_per_K": {"900 K": -589}, "undoped_seebeck_coefficient_with_scattering_by_density_of_states_microvolt_per_K": {"900 K": -517}, "undoped_seebeck_coefficient_by_axis_microvolt_per_K": {"a": {"900 K": 134}, "b": {"900 K": null}, "c": {"900 K": -895}}, "undoped_conductivity_over_relaxation_time_1e18_per_ohm_m_s": {"900 K": 0.00013}, "undoped_conductivity_over_relaxation_time_by_axis_1e18_per_ohm_m_s": {"a": {"900 K": 6.2e-05}, "b": {"900 K": 5e-05}, "c": {"900 K": 0.00029}}, "undoped_carriers_of_each_sign_per_cm3": {"900 K": 1700000000000000.0}, "fermi_level_below_the_valence_band_top_eV": {"300 K": [-0.1, -0.04, 0.03, 0.19], "600 K": [-0.26, -0.14, -0.01, 0.18], "900 K": [-0.45, -0.27, -0.08, 0.16]}, "conductivity_mass_in_electron_masses": {"300 K": [0.92, 0.93, 1.0, 1.5], "600 K": [1.2, 1.2, 1.2, 1.5], "900 K": [1.3, 1.3, 1.4, 1.6]}, "seebeck_mass_in_electron_masses": {"300 K": [1.6, 1.6, 1.6, 1.5], "600 K": [1.6, 1.6, 1.6, 1.6], "900 K": [1.6, 1.6, 1.6, 1.5]}, "highest_power_factor_over_relaxation_time_1e10_W_per_m_K2_s": {"300 K": 8.1, "600 K": 18, "900 K": 28}, "doping_at_that_power_factor_per_cm3": {"300 K": 1e+20, "600 K": 3e+20, "900 K": 6e+20}, "seebeck_coefficient_at_that_power_factor_microvolt_per_K": {"300 K": 155, "600 K": 160, "900 K": 162}, "gap_of_these_bands_eV": 1.88}, "ground_state": {"method": "r²SCAN+rVV10", "program": "dft", "energy_above_hull_meV_per_atom": 23, "magnetic_order": "none"}, "notes_on_the_results": {"notes": ["The bands are r²SCAN's, corrected by a fit to HSE06's own levels at 36 k-points. Near the edges the fit misses a point that is left out of it by about 4 meV, on average.", "The bands have a gap of 1.88 eV, against a gap of 1.41 eV in r²SCAN with spin–orbit coupling.", "The sums count the calculated bands' states within 1.2 eV of the band edges, with BoltzTraP2's limit on the Fermi function's argument (fd._FD_XMAX) set to 60. For the second set, our script finds the mean squared velocity at each energy in bins of 0.005 meV, on up to eight randomly shifted k-meshes.", "BoltzTraP2 interpolated the bands from 1,031 k-points that symmetry leaves distinct, and misses further points near the edges by about 1 meV. The crystal's lattice planes lie up to 14.5 Å apart, so each k-point near a band edge was put on a line of 16 across the zone, at right angles to those planes. As a check, the sums were repeated with lines of half as many, and with a Fourier series that is smoother from one line to the next, each time with other random shifts. That changes the given tables of Seebeck coefficients and conductivities by 5% or less, with a coefficient's size taken as at least 86 μV/K and at most 500. Any that it changes by over 5%, or doesn't give, is null, as is an axis's coefficient wherever its conductivity is. So is any mass or power factor that rests on one, or itself changes by over 10%, or whose best doping isn't settled.", "The undoped values hang on the gap, and the coefficient above all on the assumption that electrons and holes have the same relaxation time. At 900 K they hold only for a perfect crystal, since a real one's defects can outnumber so few carriers. At 300 and 600 K so few carriers cross the gap that they aren't given.", "The remaining notes are on the crystal's structure and ground state.", "The crystal lies 23 meV per atom above another structure of this formula, a measured one (COD 8104412) in space group Pa-3, whose strongest bonds, judged by their lengths, form a three-dimensional network."]}, "run_times": {"this_property": ["r²SCAN single point (24 atoms, 20 k-points): 10 s on 4 vCPUs (AMD EPYC).", "r²SCAN single point (24 atoms, 84 k-points): 7 s on 16 vCPUs (AMD EPYC).", "r²SCAN single point with band energies, 2 runs (24 atoms, 20 k-points): 8 s (bands at 24 k-points) and 10 s (bands at 43 k-points) on 16 vCPUs (AMD EPYC).", "r²SCAN single point with band energies (24 atoms, 20 k-points, bands at 7 k-points): 11 s on 4 vCPUs (AMD EPYC).", "r²SCAN+SOC single point with band energies, 11 runs (24 atoms, 20 k-points): from 12 s (bands at 8 k-points) to 82 s (bands at 63 k-points) on 16 vCPUs (AMD EPYC), summing to 7.7 min.", "Gaussian-process model of a hybrid's correction to the bands, 3 runs: 3 to 4 s each on 4 vCPUs (AMD EPYC), summing to 10 s.", "HSE06+SOC single point with band energies, 2 runs (24 atoms, 10 k-points, light settings): 2.1 min (bands at 12 k-points) and 3.0 min (bands at 18 k-points) on 16 vCPUs (AMD EPYC).", "r²SCAN+SOC single point with band energies, 5 runs (24 atoms, 20 k-points, bands at 112 k-points): 2.0 to 8.2 min each on 16 vCPUs (Intel Xeon), summing to 23 min.", "BoltzTraP2, band interpolation and Boltzmann transport, 3 runs (24 atoms, 19 bands): from 23 s (731 irreducible k-points) to 25 s (1,031 irreducible k-points) on 4 vCPUs (AMD EPYC), summing to 72 s.", "Together these used 9.7 vCPU-hours."]}}